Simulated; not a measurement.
{"formula": "CaAl4S7", "space_group": "Pmn2_1", "property": "electric field gradients and quadrupole couplings", "method": {"name": "r²SCAN", "program": "dft", "known_error": "In our tests on 74 crystals, 83 quadrupole couplings of various elements lay typically 10% from the measured ones, and within 25% four times in five, though small ones can be far off."}, "notes": ["The gradients are for atoms at rest. Vzz is the tensor's principal value of largest size. A coupling is the size of eQVzz/h, for the isotope's tabulated quadrupole moment Q (Stone, IAEA, INDC(NDS)-0833, 2021). A site's number counts its element's sites in the structure's order.", "The remaining notes are on the crystal's structure and ground state.", "The gap in r²SCAN is typically 20 to 30% too narrow, by our tests."], "caution": "Some of these results are doubtful; see the notes after them.", "values": {"sites": {"Ca": {"Vzz_1e21_V_per_m2": -1.72, "asymmetry": 0.7, "isotope": "43Ca", "quadrupole_coupling_size_MHz": 1.7, "highest_NQR_line_MHz": 0.345}, "Al1": {"Vzz_1e21_V_per_m2": 1.38, "asymmetry": 0.6, "Vzz_axis": "at 76° to its shortest bond (to S)", "isotope": "27Al", "quadrupole_coupling_size_MHz": 4.9, "highest_NQR_line_MHz": 1.38}, "Al2": {"Vzz_1e21_V_per_m2": -2.36, "asymmetry": 0.04, "Vzz_axis": "at 27° to its shortest bond (to S)", "isotope": "27Al", "quadrupole_coupling_size_MHz": 8.37, "highest_NQR_line_MHz": 2.51}, "S1": {"Vzz_1e21_V_per_m2": 6.17, "asymmetry": 0.97, "isotope": "33S", "quadrupole_coupling_size_MHz": 10.4, "highest_NQR_line_MHz": 5.93}, "S2": {"Vzz_1e21_V_per_m2": 6.1, "asymmetry": 0.75, "isotope": "33S", "quadrupole_coupling_size_MHz": 10.2, "highest_NQR_line_MHz": 5.58}, "S3": {"Vzz_1e21_V_per_m2": -6.23, "asymmetry": 0.75, "isotope": "33S", "quadrupole_coupling_size_MHz": 10.4, "highest_NQR_line_MHz": 5.69}, "S4": {"Vzz_1e21_V_per_m2": -7.05, "asymmetry": 0.05, "isotope": "33S", "quadrupole_coupling_size_MHz": 11.8, "highest_NQR_line_MHz": 5.92}}}, "structure": {"cell": {"a": 15.119, "b": 6.263, "c": 6.065}, "sites": [["Ca", "2a", 0, 0.0793, 0], ["Al", "4b", 0.1203, 0.6522, 0.2228], ["Al", "4b", 0.2493, 0.8352, 0.7341], ["S", "2a", 0, 0.812, 0.3603], ["S", "4b", 0.1184, 0.7286, 0.8612], ["S", "4b", 0.1191, 0.3064, 0.3114], ["S", "4b", 0.2448, 0.8176, 0.3543]], "relaxed_in": "r²SCAN", "starting_structure": "a guess, made by putting other elements into another crystal's structure, and relaxing or resizing it with learned potentials"}, "ground_state": {"method": "r²SCAN", "program": "dft", "energy_above_hull_meV_per_atom": 53, "magnetic_order": "none"}, "notes_on_the_results": {"notes": ["By Löwdin's projections, Al1's p orbital along the axis of Vzz holds 0.52 electrons, and the two across it 0.55 each on average; Al2's p orbital along the axis of Vzz holds 0.58 electrons, and the two across it 0.50 each on average. These counts move charge from anions to cations, so they compare only between sites with like neighbours, and to about 0.03 electron. In our tests an imbalance of under 0.2 electron followed the gradient poorly.", "Where the asymmetry is near 1, Vzz's sign and axis say little."]}, "run_times": {"this_property": ["r²SCAN single point with electric field gradients (24 atoms, 72 k-points): 13 s on 16 vCPUs (AMD EPYC).", "r²SCAN single point (24 atoms, 72 k-points): 17 s on 16 vCPUs (AMD EPYC).", "Together these used 8.0 vCPU-minutes."]}}